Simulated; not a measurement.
{"formula": "PuBr2", "space_group": "P-3m1", "property": "optical response and colour of a metal", "method": {"name": "r²SCAN+rVV10", "program": "dft", "known_error": "In our tests on 21 metals, its reflectance near 633 nm missed the measured one by 4 percentage points in the median, but by 19 to 28 in copper, TiN and AuAl₂, and in an earlier test by 38 in VN."}, "notes": ["The spectrum is that of independent particles, without local fields or spin–orbit coupling. The free electrons' damping isn't calculated, but taken as 0.1 eV. The transitions between bands are smeared by 0.1 eV, and their lifetimes, which would smooth peaks and dips, are left out.", "A reflectance is a flat surface's at normal incidence, and the colour is that of its mirror reflection in daylight. They and ε are means over polarisations. The film is free-standing and has that mean ε, and the sunlight is AM1.5G. The sphere is far smaller than the wavelength, and a value for a range is a mean over photon energy. The dip is the lowest clear local minimum from 390 to 750 nm, and its place is only rough.", "These are the figures of the magnetic order that is given, and can change much with that order. The plasma energy and colour can be far off if the moments are false. Correlation, which makes the electrons of a narrow f band heavier, is left out, so the real plasma energies are probably lower. Local fields would change ε most for light polarised perpendicular to its layers. r²SCAN+rVV10 misplaces the f levels of Pu, so the transitions from or to them are unreliable.", "The lowest plasmon is taken as the first energy at which ε₁ rises through zero with an ε₂ under 2, or under 5 if that zero is sharp. The strongest peak of energy loss can lie far higher. Over 8 eV ε₁ often grazes zero, so the plasmon can be many eV wide, and another zero could have counted. Its energy hasn't been tested against measurement.", "The remaining notes are on the crystal's structure and ground state.", "A partly filled 5f shell has several states in r²SCAN, and a calculation can end in one that is up to 0.1 eV per atom above the lowest, with another gap and another ranking of the magnetic orders. In our tests, r²SCAN's volumes for metals with moments on plutonium ran from 6% too small to 10% too large. In our tests, r²SCAN put plutonium's dihalides, Pu₂Cl₅ and Pu₂Br₅ 50 to 150 meV per atom below mixtures of the metal and the trihalide. That is doubtful, since a study of the phase diagram of Pu and PuCl₃ found no lower chloride (Los Alamos report LADC-5728).", "The ground state's moments on plutonium are the spins alone, without the orbital moments that spin–orbit coupling brings. The real moments on plutonium, and their order, may be quite different, and in many such metals they vanish.", "DFT can miss strong correlation in the 5f bands of plutonium, so the real states at the Fermi level may be quite different.", "Without a U, r²SCAN+rVV10 can turn an insulating oxide or halide with moments into a metal.", "r²SCAN+rVV10 can give a metal moments that are too large, or that the real one lacks, and can choose the wrong order."], "caution": "The crystal's structure or ground state is in some doubt; see the notes after the results.", "structure": {"cell": {"a": 3.907, "c": 6.898}, "sites": [["Pu", "1a", 0, 0, 0], ["Br", "2d", "1/3", "2/3", 0.2762]], "relaxed_in": "r²SCAN+rVV10", "starting_structure": "a calculated one from the Alexandria database"}, "values": {"unscreened_plasma_energy_of_free_electrons_eV": 0.57, "least_unscreened_plasma_energy_over_polarisations_eV": 0.38, "polarisation_of_plasmon_and_onset": "across c", "lowest_plasmon_eV": 12.23, "interband_onset_eV": null, "reflectance_percent": {"450 nm": 10, "550 nm": 10, "633 nm": 16, "650 nm": 17}, "permittivity_at_633_nm": {"ε1": 1.8, "ε2": 1.7}, "dip_in_reflectance": {"wavelength_nm": 420, "reflectance_percent": 9}, "interband_ε2": {"0.5 eV": 13, "0.75 eV": 31, "1 eV": 9.2, "1.25 eV": 5.0, "1.5 eV": 3.4, "2 eV": 1.7, "3 eV": 0.77, "5 eV": 2.8}, "colour_CIELAB": {"L*": 40, "a*": 11, "b*": 5, "C*": 12}, "sunlight_absorbed_by_an_opaque_piece_percent": 73, "daylight_through_a_10_nm_film_percent": 87, "width_of_hyperbolic_range_eV": 0.0, "absorption_of_a_small_sphere_in_water_um2_per_um3": {"400 to 700 nm": 11, "700 to 1350 nm": 16}, "mean_interband_ε2_from_800_to_2500_nm": 12}, "ground_state": {"method": "r²SCAN+rVV10", "program": "dft", "energy_above_hull_meV_per_atom": 37, "magnetic_order": "ferromagnetic", "kind_of_order_is_decided_in_this_method": false}, "notes_on_the_results": {"notes": ["The free electrons' plasma energy is 0.57 eV (0.6 across c and 0.4 along c). The plasmon is given for light polarised across c, where the crystal conducts best. That polarisation's ε₁ first rises through zero at 1.88 eV, but with an ε₂ of 2.2 that is too damped to count as a plasmon. With such a loss a zero counts only if its width is under a fifth of its energy, and this one's width is 0.61 eV. The lowest zero that is sharp, or has little loss, is the plasmon at 12.23 eV.", "Up to 8 eV, the mean ε₂ of the transitions between bands has local peaks of 32 at 0.7 eV and 3.5 at 5.4 eV. For light polarised across c, the ε₂ of the transitions between bands is already over 1 at 0.3 eV, the lowest energy that is looked at, so no onset is given. But it falls under 1 higher up. Counting only energies below 5 eV, it stays there longest from 2.95 eV, and that stretch ends at 4.18 eV. A clear window, in which it stays under 1 just above the plasmon, is looked for only where the plasmon lies under 5 eV.", "At 633 nm, depending on the polarisation, it reflects 17% across c and 13% along c, a contrast of 4 points.", "Between 0.5 and 5 eV, a small sphere of it in water absorbs with its most prominent peak at 1.68 eV, where its cross-section for each volume is 28 μm² per μm³ and ε is −1.6 + 3.2i for the polarisation that absorbs most. The sphere's plasmon needs ε₁ near −3.5 and a small ε₂.", "From 0.76 eV to 1.87 eV, ε₁ is negative for one polarisation and positive for another. But to count as hyperbolic it has to be larger in size than ε₂ in both, and no such range is 0.05 eV wide. Within that stretch it comes nearest at 1.08 eV, where ε is −7.3 + 10i across c and 4.7 + 0.65i along c.", "The remaining notes are on the crystal's structure and ground state.", "The magnetic order is undecided, since the lowest states are too close to rank with confidence.", "Spin–orbit coupling takes the ground state's density of states at the Fermi level from 0.41 to 0.17 per eV per atom."]}, "run_times": {"this_property": ["r²SCAN+rVV10 single point with independent-particle optics (3 atoms, 2,890 k-points, 38 empty bands, k·p interpolation between the k-points, spin-polarised): 3.5 min on 16 vCPUs (Intel Xeon)."]}}